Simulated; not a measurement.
{"formula": "MnFeSi2", "space_group": "P4/mmm", "property": "magnetic ground state among collinear orders", "method": {"name": "r²SCAN", "program": "dft", "known_error": "On metals of V to Ni other than oxides and halides in our tests, it told rightly whether a magnet has a net moment or is an antiferromagnet in 82 of 96, made strong magnets' net moments 14% too large on average, and gave moments to 13 of 22 that have no magnetic order. Its competing phases and elements may have used any of our builds. Put on one zero, their energies agreed within 0.13 meV per atom in nine of ten, but about one magnetic run in fifty ended in another state."}, "notes": ["The moments are spins alone, and a site's is that within a sphere whose radius is about 0.4 of its atom's shortest bond.", "Moments that are too large can reverse the polarisation's sign, as they do in iron.", "r²SCAN puts the magnetic metals Cr, Fe and Co too low in energy beside many of their compounds, so one that has been made can seem unstable, most of all where that element is among its competing phases.", "In our tests r²SCAN made most magnetic metals' net moments too large, a few by over half. A weak moment can be several times too large, and even a large one may not be real."], "caution": "Some of these results are doubtful; see the notes after them.", "values": {"magnetic_order": "ferromagnetic", "kind_of_order_is_decided_in_this_method": true, "net_moment_μB_per_formula_unit": 0.66, "magnetisation_T": 0.18, "site_moments_μB": {"Mn": 0.85, "Fe": -0.18}, "spin_polarisation_at_fermi_level_percent": -65, "list_of_orders": [{"order": "parallel spins", "energy_meV_per_magnetic_atom": 0}, {"order": "spins opposed in none of the Mn–Mn pairs at 2.71 Å and half at 3.91 Å (0.7 μB on Mn)", "energy_meV_per_magnetic_atom": 13.5}, {"order": "spins opposed in none of the Mn–Mn pairs at 2.71 Å and all at 3.91 Å", "energy_meV_per_magnetic_atom": 16.2}, {"order": "spins opposed in half of the Mn–Mn pairs at 2.71 Å and none at 3.91 Å (0.4 μB on Mn)", "energy_meV_per_magnetic_atom": 47}]}, "structure": {"cell": {"a": 3.916, "c": 2.712}, "sites": [["Mn", "1a", 0, 0, 0], ["Fe", "1c", 0.5, 0.5, 0], ["Si", "2e", 0, 0.5, 0.5]], "relaxed_in": "r²SCAN", "starting_structure": "a calculated one from the Alexandria database"}, "ground_state": {"method": "r²SCAN", "program": "dft", "energy_above_hull_meV_per_atom": 119}, "notes_on_the_results": {"notes": ["By their coarse meshes of k-points, the list's energies can be several meV off.", "The polarisation is averaged over about 0.1 eV, and is negative since it favours the minority spin.", "Another structure of this formula, one from the Materials Project in space group P2_1, lies 81 meV per atom below the crystal.", "This is the lowest state found from 16 collinear starts. The list's distances and energies, per Mn, are from rougher runs with fewer k-points, on the structure relaxed from parallel spins. With the two compared states relaxed and with the full k-points, the best other state lies 16.0 meV per Mn higher. The list leaves out the state without moments, which lies at +51."]}}